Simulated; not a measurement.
{"material": "Ag(001) on In₂O₃(110) (bixbyite structure)", "family": "metal films on oxides and halides", "design": {"metal": "Ag(001)", "substrate": "In2O3(110)"}, "interface": "Ag(001) on In₂O₃(110) (bixbyite structure)", "metal_structure": "fcc", "model": "A clean film on a clean face, at 0 K. It is strained to a common cell with at least six of its atoms to a layer, and never to a smaller one or a multiple of that, even where the two lattices match, so it usually meets the face at many different sites. The work of adhesion is the work to part them, or twice the metal's surface energy if that is less. The contact angle follows from it by the Young–Dupré equation.", "method": "r²SCAN+rVV10 with PAW at 450 eV, in the DFT code. The learned potential PET-MAD searched for the face's reconstruction and the film's placing, and DFT relaxed the lowest that it found, with the ceramic's lower half held and the film's outer layers rigid. There is no dipole correction. Each material's crystal and surface energy, and an insulator's band edges, were calculated once beforehand, and aren't among this design's timed runs.", "check_against_measurements": {"summary": "The work of adhesion was compared with published wetting, mostly read at second hand (Harding 1970, Ogino 1973, Li 1992, Gladkikh 2015, and others). Nearly all is of liquid drops, whose works were divided by 0.78, the median ratio of the liquids' measured tensions to the calculated surface energies. On 46 pairs, changes were 0.73 J/m² off, against 0.84 for predicting none, but changes of substrate alone were no better than predicting none, and Fe, Co and Ni on silica came out about 1 J/m² too low. So the least change is supported only for a change of metal. A single contact angle, fitted to all pairs, does better, at 0.60. Pairs that reacted in the laboratory were left out, though some are allowed here, such as Ti on MgO. The angle was not scored, and the height and the barrier are unchecked. Three pairs that were found later, on Y₂O₃ and BaTiO₃, were missed by 0.4 to 0.6 J/m², and leave those figures nearly as they are. Only 16 of the listed crystals were compared, so the rest are unchecked, as are films of Sb, Bi and compounds.", "properties": {"work of adhesion": {"bar": "missed, with an error in a change of 0.73 J/m² where at most 0.45 was allowed, and 73% of signs right where 80% were needed", "least_change_taken_as_resolved": "0.8 J/m²"}}, "failed": {"a work of adhesion's change between two substrates": "an error in a change of 0.68 J/m², against a bar of 0.45 and 0.60 for predicting no change"}}, "warnings": ["A barrier below about 1 eV may be no barrier at all, since r²SCAN's Fermi level stops near its own conduction edge, which lies up to 0.8 eV below HSE06's."], "work_of_adhesion_J_per_m2": 1.29, "work_to_part_J_per_m2": 1.29, "work_to_part_before_sides_relax_J_per_m2": 1.49, "work_to_part_by_PET_MAD_J_per_m2": 0.91, "given_back_as_sides_relax_J_per_m2": {"film": 0.05, "ceramic": 0.15}, "contact_angle_degrees": 90, "metal_surface_energy_J_per_m2": 1.29, "ceramic_surface_energy_mean_of_both_faces_J_per_m2": 1.53, "first_layer_above_highest_ceramic_atom_angstrom": 2.21, "first_layer_to_nearest_ceramic_atom": {"Ag–O": {"least_angstrom": 2.27, "mean_angstrom": 2.74, "film_atoms": 9, "film_atoms_near_the_least": 5, "near_means_within_angstrom": 0.35}, "Ag–In": {"least_angstrom": 2.68, "mean_angstrom": 3.07, "film_atoms": 9, "film_atoms_near_the_least": 4, "near_means_within_angstrom": 0.35}}, "in_the_top_angstrom_of_a_cell_of_the_bare_face": "6 O and 4 In", "area_angstrom2": 72.5, "film_principal_strains": [0.0146, -0.0434], "angle_as_laid_between_film_shortest_in_plane_bond_and_face_shortest_repeat_degrees": 0.0, "k_mesh": [3, 3, 1], "electron_barrier_with_HSE06_edges_eV": 0.18, "ceramic_HSE06_gap_on_its_mesh_eV": 2.65, "barrier_range_over_the_middle_atoms_eV": 0.25, "barrier_definition": "The bulk's HSE06 conduction edge, lined up on the electrostatic potential at the slab's middle atoms, less the slab's r²SCAN+rVV10 Fermi level. The range is the span of those atoms' line-ups. That span is between single sites of a thin, relaxed slab, and isn't the mean's error. In 173 test designs the innermost atoms alone moved the mean by at most about 0.25 eV.", "bulk_HSE06_and_r2SCAN_edges_seconds_on_16_CPUs": 905, "structure_relaxed_by_PET_MAD": {"cell_angstrom": [[-2.924, 8.27, 0.0], [-8.772, 0.0, 0.0], [0.0, 0.0, 32.544]], "elements": ["O", "O", "In", "O", "In", "In", "O", "In", "O", "O", "In", "O", "O", "O", "In", "In", "O", "O", "O", "In", "O", "O", "In", "O", "In", "In", "O", "In", "O", "O", "In", "O", "O", "O", "In", "In", "O", "O", "O", "In", "O", "O", "In", "O", "In", "In", "O", "In", "O", "O", "In", "O", "O", "O", "In", "In", "O", "O", "O", "In", "O", "O", "In", "O", "In", "In", "O", "In", "O", "O", "In", "O", "O", "O", "In", "In", "O", "O", "O", "In", "Ag", "Ag", "Ag", "Ag", "Ag", "Ag", "Ag", "Ag", "Ag", "Ag", "Ag", "Ag", "Ag", "Ag", "Ag", "Ag", "Ag", "Ag", "Ag", "Ag", "Ag", "Ag", "Ag", "Ag", "Ag", "Ag", "Ag", "Ag", "Ag", "Ag", "Ag", "Ag", "Ag", "Ag", "Ag", "Ag"], "positions_angstrom": [[-2.297, 0.1, 5.5], [-5.029, 2.054, 5.558], [-7.102, 1.827, 5.794], [-2.67, 5.756, 5.714], [-7.319, 8.248, 5.914], [-10.227, 4.133, 5.922], [-9.108, 2.392, 5.707], [-4.64, 6.4, 6.093], [-6.766, 6.178, 6.046], [-9.488, 8.102, 6.023], [-1.639, 1.166, 7.237], [-9.19, 5.175, 7.426], [-6.83, 2.932, 7.524], [-2.48, 3.176, 7.482], [-4.596, 2.817, 7.577], [-10.438, 6.943, 7.495], [-4.889, 4.915, 7.729], [-3.763, 0.78, 7.808], [-3.724, 7.526, 7.733], [-7.096, 5.075, 7.827], [-9.633, 8.266, 9.02], [-0.692, 1.842, 9.082], [-10.03, 3.982, 9.168], [-6.516, 6.555, 9.336], [-7.315, 2.078, 9.428], [-4.37, 6.202, 9.388], [-2.23, 5.849, 9.417], [-4.593, 0.147, 9.639], [-5.168, 2.296, 9.661], [-7.938, 4.162, 9.713], [-10.425, 7.364, 10.9], [-4.986, 4.893, 11.02], [-2.061, 3.374, 11.035], [-3.862, 7.481, 11.066], [-1.264, 1.314, 11.177], [-7.112, 5.449, 11.177], [-3.351, 0.905, 11.279], [-7.818, 1.244, 11.336], [-8.344, 7.261, 11.34], [-4.188, 2.961, 11.419], [-8.07, 4.231, 12.666], [-10.734, 6.23, 12.71], [-4.184, 6.066, 12.717], [-5.417, 1.907, 12.94], [-1.459, 4.126, 12.979], [-4.375, -0.002, 12.965], [-6.272, 6.358, 13.04], [-7.504, 2.186, 13.236], [-0.943, 2.024, 13.256], [-3.611, 4.021, 13.314], [-7.506, 5.291, 14.497], [-3.341, 1.012, 14.64], [-3.871, 7.036, 14.619], [-8.333, 7.364, 14.68], [-10.419, 6.951, 14.732], [-4.591, 2.82, 14.763], [-7.813, 0.792, 14.937], [-9.622, 4.867, 14.951], [-6.704, 3.365, 14.993], [-1.25, 0.896, 15.018], [-3.752, 4.144, 16.253], [-6.485, 5.998, 16.23], [-7.099, 8.136, 16.325], [-9.459, 2.38, 16.586], [-4.35, 6.221, 16.568], [-7.301, 2.054, 16.66], [-5.156, 1.71, 16.662], [-1.65, 4.253, 16.846], [-10.982, 6.42, 16.805], [-2.075, -0.018, 16.942], [-4.611, 3.296, 18.057], [-7.929, 0.734, 18.289], [-7.819, 7.463, 18.258], [-6.705, 3.356, 18.303], [-7.094, 5.429, 18.182], [-1.274, 1.27, 18.372], [-9.203, 5.034, 18.443], [-4.904, 5.445, 18.547], [-2.604, 2.97, 18.563], [-9.906, 7.141, 18.439], [-6.715, 4.571, 20.881], [-7.715, 7.413, 20.725], [-10.368, 6.574, 21.03], [-12.92, 5.68, 20.674], [-8.69, 10.136, 20.726], [-11.318, 9.332, 20.73], [-13.902, 8.386, 20.787], [-9.392, 3.899, 20.536], [-14.89, 11.142, 20.797], [-4.94, 3.738, 22.876], [-5.939, 6.509, 22.841], [-8.518, 5.559, 22.876], [-11.158, 4.683, 22.881], [-6.893, 9.271, 22.858], [-9.494, 8.405, 22.909], [-12.152, 7.49, 22.923], [-10.494, 11.093, 22.861], [-13.075, 10.276, 22.826], [-6.745, 4.691, 25.006], [-7.72, 7.447, 25.006], [-10.319, 6.528, 25.006], [-12.918, 5.61, 25.006], [-8.694, 10.204, 25.006], [-11.293, 9.285, 25.006], [-13.892, 8.366, 25.006], [-9.344, 3.772, 25.006], [-14.867, 11.123, 25.006], [-4.958, 3.772, 27.044], [-5.933, 6.528, 27.044], [-8.532, 5.61, 27.044], [-11.131, 4.691, 27.044], [-6.908, 9.285, 27.044], [-9.506, 8.366, 27.044], [-12.106, 7.447, 27.044], [-10.481, 11.123, 27.044], [-13.08, 10.204, 27.044]]}, "structure_relaxed_by_DFT": {"cell_angstrom": [[-2.924, 8.27, 0.0], [-8.772, 0.0, 0.0], [0.0, 0.0, 32.544]], "elements": ["O", "O", "In", "O", "In", "In", "O", "In", "O", "O", "In", "O", "O", "O", "In", "In", "O", "O", "O", "In", "O", "O", "In", "O", "In", "In", "O", "In", "O", "O", "In", "O", "O", "O", "In", "In", "O", "O", "O", "In", "O", "O", "In", "O", "In", "In", "O", "In", "O", "O", "In", "O", "O", "O", "In", "In", "O", "O", "O", "In", "O", "O", "In", "O", "In", "In", "O", "In", "O", "O", "In", "O", "O", "O", "In", "In", "O", "O", "O", "In", "Ag", "Ag", "Ag", "Ag", "Ag", "Ag", "Ag", "Ag", "Ag", "Ag", "Ag", "Ag", "Ag", "Ag", "Ag", "Ag", "Ag", "Ag", "Ag", "Ag", "Ag", "Ag", "Ag", "Ag", "Ag", "Ag", "Ag", "Ag", "Ag", "Ag", "Ag", "Ag", "Ag", "Ag", "Ag", "Ag"], "positions_angstrom": [[-2.297, 0.1, 5.5], [-5.029, 2.054, 5.558], [-7.102, 1.827, 5.794], [-2.67, 5.756, 5.714], [-7.319, 8.248, 5.914], [-10.227, 4.133, 5.922], [-9.108, 2.392, 5.707], [-4.64, 6.4, 6.093], [-6.766, 6.178, 6.046], [-9.488, 8.102, 6.023], [-1.639, 1.166, 7.237], [-9.19, 5.175, 7.426], [-6.83, 2.932, 7.524], [-2.48, 3.176, 7.482], [-4.596, 2.817, 7.577], [-10.438, 6.943, 7.495], [-4.889, 4.915, 7.729], [-3.763, 0.78, 7.808], [-3.724, 7.526, 7.733], [-7.096, 5.075, 7.827], [-9.633, 8.266, 9.02], [-0.692, 1.842, 9.082], [-10.03, 3.982, 9.168], [-6.516, 6.555, 9.336], [-7.315, 2.078, 9.428], [-4.37, 6.202, 9.388], [-2.23, 5.849, 9.417], [-4.593, 0.147, 9.639], [-5.168, 2.296, 9.661], [-7.938, 4.162, 9.713], [-10.425, 7.364, 10.9], [-4.986, 4.893, 11.02], [-2.061, 3.374, 11.035], [-3.862, 7.481, 11.066], [-1.264, 1.314, 11.177], [-7.112, 5.449, 11.177], [-3.351, 0.905, 11.279], [-7.818, 1.244, 11.336], [-8.344, 7.261, 11.34], [-4.188, 2.961, 11.419], [-8.072, 4.23, 12.651], [-10.733, 6.225, 12.694], [-4.182, 6.062, 12.724], [-5.418, 1.906, 12.922], [-1.459, 4.121, 12.989], [-4.374, -0.004, 12.974], [-6.272, 6.353, 13.022], [-7.503, 2.185, 13.244], [-0.943, 2.018, 13.244], [-3.614, 4.013, 13.299], [-7.507, 5.286, 14.495], [-3.335, 1.005, 14.615], [-3.866, 7.03, 14.602], [-8.334, 7.355, 14.666], [-10.418, 6.944, 14.733], [-4.588, 2.813, 14.762], [-7.807, 0.783, 14.914], [-9.623, 4.859, 14.941], [-6.707, 3.359, 14.968], [-1.244, 0.894, 15.02], [-3.752, 4.139, 16.227], [-6.481, 5.993, 16.21], [-7.089, 8.132, 16.319], [-9.455, 2.374, 16.562], [-4.342, 6.215, 16.562], [-7.295, 2.046, 16.654], [-5.145, 1.707, 16.627], [-1.647, 4.242, 16.856], [-10.974, 6.408, 16.789], [-2.062, -0.019, 16.908], [-4.6, 3.289, 18.039], [-7.914, 0.722, 18.248], [-7.806, 7.461, 18.238], [-6.692, 3.347, 18.274], [-7.078, 5.422, 18.17], [-1.266, 1.256, 18.36], [-9.176, 5.023, 18.428], [-4.895, 5.442, 18.522], [-2.589, 2.986, 18.53], [-9.893, 7.134, 18.423], [-6.738, 4.679, 20.887], [-7.733, 7.489, 20.698], [-10.343, 6.532, 20.992], [-12.928, 5.71, 20.654], [-8.719, 10.226, 20.674], [-11.298, 9.278, 20.714], [-13.906, 8.397, 20.751], [-9.352, 3.828, 20.505], [-14.893, 11.162, 20.775], [-4.952, 3.769, 22.831], [-5.957, 6.569, 22.814], [-8.525, 5.579, 22.855], [-11.145, 4.667, 22.843], [-6.914, 9.308, 22.809], [-9.504, 8.42, 22.842], [-12.143, 7.463, 22.875], [-10.504, 11.109, 22.802], [-13.071, 10.245, 22.79], [-6.753, 4.694, 24.93], [-7.728, 7.45, 24.93], [-10.327, 6.532, 24.93], [-12.926, 5.613, 24.93], [-8.702, 10.207, 24.93], [-11.301, 9.288, 24.93], [-13.9, 8.369, 24.93], [-9.352, 3.775, 24.93], [-14.875, 11.126, 24.93], [-4.966, 3.775, 26.968], [-5.941, 6.532, 26.968], [-8.54, 5.613, 26.968], [-11.139, 4.694, 26.968], [-6.915, 9.288, 26.968], [-9.514, 8.369, 26.968], [-12.113, 7.45, 26.968], [-10.489, 11.126, 26.968], [-13.088, 10.207, 26.968]]}, "run_times": ["search of a film's placings with PET-MAD (116 atoms): 77 s on 16 vCPUs (Intel Xeon).", "r²SCAN+rVV10 relaxation of a slab, 5 runs (36 to 116 atoms): 26 to 294 s each on 16 vCPUs (AMD EPYC).", "r²SCAN+rVV10 levels of a slab (116 atoms): 96 s on 16 vCPUs (AMD EPYC)."]}